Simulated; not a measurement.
{"formula": "Bi5Nb3O15", "space_group": "Pnc2", "property": "spontaneous polarisation and its reversal", "method": {"name": "r²SCAN+rVV10, by the Berry phase along a path from a relaxed non-polar structure, at 0 K", "program": "The DFT code, with our own scripts for that structure, the path, the branch and the barrier", "known_error": "In our tests on 22 ferroelectric phases, the polarisation at 0 K was typically 28% from the one measured at finite temperature and usually too high, by half or more in all five with barriers under 5 meV per atom. At worst it was 6.6 times the measured one in SrBi₂Ta₂O₉ and 3.5 times in Sn₂P₂S₆, or 1.9 and 2.3 times other published values, which we took up only after seeing those misses. No measurement tests the barrier or the field."}, "notes": ["The polarisation is the change from the reference, a non-polar structure halfway to the reversed crystal, on the one branch that the Berry phase follows over 7 points of a path from there to the crystal, which are interpolated and not relaxed. It is the charge that this route carries, and one that moves other atoms, or turns whole molecules, can give another size or the opposite sign.", "The reference was relaxed with its symmetry held, and is given with its own axes, origin and order of sites.", "The shifts of the crystal's sites run from the reference to the crystal, and are measured from the mean of the O atoms.", "The reference is the top of the path. Another route could be easier.", "The ideal field comes from the path's steepest slope of the energy against the polarisation, with the whole crystal turning over at once. Real crystals switch at far lower fields, by moving the walls between domains, if they don't break down first.", "References were sought only in the crystal's primitive cell. An antipolar order that needs a larger cell wasn't tried, and could lie far lower, even below the crystal.", "Where a cation has a lone pair, as Pb, Bi and Sn can, r²SCAN can greatly overstate the polar distortion, as it did in PbTiO₃ and Sn₂P₂S₆.", "Spin–orbit coupling, which the path leaves out, may narrow the gap along it, and if it closes the gap the polarisation doesn't hold.", "The remaining notes are on the crystal's structure and ground state.", "A crystal with this formula and space group has been made, but this one began from another, predicted structure, and needn't have the same arrangement of atoms.", "The gap in r²SCAN+rVV10 is typically 20 to 30% too narrow, by our tests."], "caution": "Some of these results are doubtful; see the notes after them.", "values": {"spontaneous_polarisation_μC_per_cm2": 59.2, "switching_barrier_upper_bound_meV_per_atom": 40.9, "polar_well_depth_upper_bound_meV_per_atom": 40.9, "ideal_switching_field_upper_bound_MV_per_cm": 12.2, "its_components_along_the_axes_μC_per_cm2": {"c": -59.2}, "quanta_between_branches_μC_per_cm2": {"c": 13.7}, "shifts_along_the_polarisation_Å": {"Bi1": 0.56, "Bi2": 0.23, "Bi3": 0.47, "Nb1": 0.14, "Nb2": 0.11, "O1": -0.09, "O2": -0.01, "O3": -0.1, "O4": 0.08, "O5": 0.14, "O6": 0.21, "O7": -0.19, "O8": -0.07}, "reference_band_gap_eV": 0.7, "reference_energy_above_the_crystal_meV_per_atom": 40.9, "reference_structure": {"space_group": "Pmna", "cell": {"a": 5.428, "b": 21.312, "c": 5.457}, "sites": [["Bi", "2a", 0, 0, 0], ["Bi", "4h", 0, 0.257, 0.011], ["Bi", "4h", 0, 0.3765, 0.5259], ["Nb", "2d", 0, 0.5, 0], ["Nb", "4h", 0, 0.1077, 0.4994], ["O", "2b", 0.5, 0, 0], ["O", "4g", 0.25, 0.0862, 0.25], ["O", "4g", 0.25, 0.3088, 0.25], ["O", "4g", 0.25, 0.4808, 0.25], ["O", "4g", 0.25, 0.6924, 0.25], ["O", "4g", 0.25, 0.9124, 0.25], ["O", "4h", 0, 0.1911, 0.4905], ["O", "4h", 0, 0.4096, 0.9109]]}}, "structure": {"cell": {"a": 21.429, "b": 5.459, "c": 5.53}, "sites": [["Bi", "2a", 0, 0, 0], ["Bi", "4c", 0.257, 0.0097, 0.0581], ["Bi", "4c", 0.3765, 0.5207, 1.0155], ["Nb", "2b", 0.5, 0, 0.0751], ["Nb", "4c", 0.1093, 0.0004, 0.5808], ["O", "2a", 0, 0, 0.6177], ["O", "4c", 0.0885, 0.2447, 0.8528], ["O", "4c", 0.0904, 0.7288, 0.3682], ["O", "4c", 0.1919, 0.0082, 0.5864], ["O", "4c", 0.3063, 0.7495, 0.3251], ["O", "4c", 0.3084, 0.2444, 0.3134], ["O", "4c", 0.4117, 0.5922, 0.6356], ["O", "4c", 0.4804, 0.2459, 0.3635]], "relaxed_in": "r²SCAN+rVV10", "starting_structure": "a calculated one from the Alexandria database"}, "ground_state": {"method": "r²SCAN+rVV10", "program": "dft", "energy_above_hull_meV_per_atom": 14, "magnetic_order": "none"}, "notes_on_the_results": {"notes": ["The path has a gap at every point that was calculated.", "Another reference, in space group P4/nbm, lies 48.7 meV per atom above the crystal. Its unrelaxed path's barrier is 48.7 meV per atom. It gives the same polarisation.", "The search went on to far references, which take a large shear, or a shift of over 1.2 Å for some atom or 0.56 Å as a root mean square, but any that DFT was given couldn't be relaxed, or changed too far as it relaxed."]}, "run_times": {"this_property": ["r²SCAN+rVV10 relaxation, 8 runs (46 atoms): from 12 s (16 k-points, 2 steps) to 3.3 min (18 k-points, 29 steps) on 16 vCPUs, summing to 8.4 min.", "r²SCAN+rVV10 single point with band energies, 4 runs (46 atoms, 32 k-points): from 9 s (bands at 4 k-points) to 38 s (bands at 42 k-points) on 16 vCPUs, summing to 2.0 min.", "r²SCAN+rVV10 single point with Berry-phase polarisation, 13 runs (46 atoms, 50 k-points): 13 to 35 s each on 16 vCPUs, summing to 5.1 min.", "r²SCAN+rVV10 single point (46 atoms, 60 k-points): 25 s on 16 vCPUs (Intel Xeon).", "Together these used 4.3 vCPU-hours."]}}